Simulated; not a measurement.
{"material": "amorphous Al₇₂Zr₂₈ oxynitride with 11% N", "family": "amorphous high-κ oxides", "design": {"base": "Al", "second": "Zr", "second_percent": 28, "third": null, "third_percent": 0, "fourth": null, "fourth_percent": 0, "nitrogen": 11}, "nominal_atomic_percent": {"Al": 28.19, "N": 6.69, "O": 54.16, "Zr": 10.96}, "method": "One cell of this glass, which learned potentials quenched from the melt and DFT then relaxed. One cell's values scatter about the glass's. Springs kept the hot anions from pairing. So fast a quench leaves more disorder than a real glass has, and the composition may really crystallise or unmix. VASP then calculated the cells in r²SCAN+rVV10 at one k-point, without spin. A cell counts as relaxed if no force is over 0.15 eV/Å. A learned potential proposes how the ions follow a strain or a field, and directions in which it slides are pinned. That can leave one cell's modulus a fifth too high. The moduli are Voigt's averages, an upper bound. Neighbours are counted within 1.32 times the cation's usual distance to its three nearest anions, and their means are over the cations. The mean bond length averages each kind of bond's median. The formation energy is from the elements' crystals and molecules, whose runs had their own cutoff and k-meshes, with no correction. The electrons' responses are plain r²SCAN's. The spectrum is of independent electrons on a finer mesh, with the empty bands raised by HSE06's shift. Tauc's line is fitted where α is 30,000 to 200,000 per cm, and no gap is given where it ends well below the cells' lowest transitions. The index is at 633 nm, from ε∞ in a finite field, with that spectrum's dispersion.", "check_against_measurements": {"summary": "Against measurements on dense films and bulk glasses of oxides and oxynitrides, this method's mean error, and its root-mean-square error in a change, were: density 1% low and 5% (45 cases); Young's modulus 18% low and 21% (29 cases); index 1% high and 3% (34 cases); dielectric constant κ 3% low and 37% (76 cases); Tauc gap 13% low and 23% (31 cases, and 1 with no value). Over amorphous materials of all sorts, they were 1% high and 2% for 50 bond lengths, and 1% high and 13% for 53 coordination numbers. No formation energy or thermal conductivity was compared.", "properties": {"density": {"bar": "met", "least_change_taken_as_resolved": "12%"}, "Young's modulus": {"bar": "missed, with an error in a change of 21% (23% among films), against a bar of 11% and 64% for predicting no change", "least_change_taken_as_resolved": "26%"}, "refractive index": {"bar": "missed, with an error in a change of 4.1% among films, against a bar of 3.5% and 19% for predicting no change", "least_change_taken_as_resolved": "7%"}, "dielectric constant κ": {"bar": "missed, with an error in a change of 37% (45% among films), against a bar of 15% and 90% for predicting no change", "least_change_taken_as_resolved": "57%"}, "Tauc gap": {"bar": "missed, with an error in a change of 23%, against a bar of 9% and 39% for predicting no change", "least_change_taken_as_resolved": "26%"}, "mean bond length": {"bar": "missed, with an error in a change of 2.7% among films, against a bar of 2% and 22% for predicting no change", "least_change_taken_as_resolved": "4%"}, "mean coordination number": {"bar": "missed, with an error in a change of 13% (15% among films), against a bar of 10% and 69% for predicting no change", "least_change_taken_as_resolved": "17%"}}}, "atoms_in_the_cell": {"Al": 27, "N": 7, "O": 52, "Zr": 11}, "density_g_per_cm3": 4.0, "youngs_modulus_gpa": 172.197, "mean_coordination": 5.079, "mean_bond_length_angstrom": 1.931, "formation_energy_ev_per_atom": -3.098, "static_dielectric_constant": 15.093, "refractive_index": 1.924, "tauc_gap_ev": 4.543, "bulk_modulus_gpa": 141.341, "shear_modulus_gpa": 66.386, "electronic_dielectric_constant": 3.597, "hse06_gap_between_levels_at_gamma_ev": 4.52, "failures": [], "structure_from_the_learned_potential": {"cubic_cell_side_angstrom": 10.35, "positions_angstrom": {"Al": [[9.974, 9.714, 1.119], [1.658, 7.994, 8.466], [8.503, 4.39, 8.156], [4.381, 7.404, 4.406], [4.257, 9.678, 6.981], [8.21, 5.926, 5.9], [8.751, 0.668, 3.566], [3.863, 6.516, 7.075], [4.544, 7.213, 10.048], [1.081, 9.702, 6.361], [4.311, 4.052, 4.672], [1.066, 1.725, 2.43], [8.112, 1.359, 6.732], [1.467, 6.62, 0.517], [5.154, 1.755, 5.877], [3.981, 5.391, 2.242], [8.662, 8.603, 5.118], [6.296, 4.563, 0.413], [2.332, 3.323, 10.165], [7.432, 1.421, 0.743], [9.787, 3.734, 0.799], [5.263, 1.948, 8.779], [6.649, 9.521, 9.56], [1.655, 4.223, 2.746], [8.935, 9.329, 7.888], [6.45, 7.751, 7.604], [5.615, 4.89, 7.811]], "N": [[3.574, 3.666, 2.784], [7.846, 8.21, 8.841], [1.159, 3.104, 1.208], [2.847, 8.219, 3.843], [5.154, 6.59, 8.398], [0.318, 8.03, 1.599], [8.214, 4.655, 4.591]], "O": [[7.523, 1.354, 2.537], [5.641, 9.321, 8.016], [6.161, 2.888, 1.235], [9.934, 5.513, 1.072], [2.596, 9.22, 7.455], [0.419, 6.866, 9.352], [8.968, 2.88, 7.234], [7.471, 7.517, 6.145], [8.379, 9.928, 6.288], [8.054, 9.432, 3.679], [7.698, 5.223, 9.747], [1.285, 3.846, 6.331], [6.964, 4.977, 2.134], [8.072, 9.96, 0.723], [2.292, 5.928, 1.997], [5.659, 3.692, 9.084], [4.868, 0.06, 5.416], [8.753, 2.383, 0.155], [2.601, 0.897, 2.409], [10.156, 0.511, 2.515], [5.085, 0.234, 2.51], [4.878, 5.743, 0.756], [4.385, 4.889, 6.471], [5.798, 2.963, 4.624], [4.049, 1.258, 7.585], [1.696, 2.771, 8.6], [0.205, 8.746, 7.645], [8.698, 1.837, 4.889], [0.516, 0.948, 7.096], [9.591, 5.457, 7.02], [9.946, 4.048, 9.258], [5.613, 8.532, 0.347], [3.785, 2.298, 10.202], [8.505, 0.61, 8.441], [4.404, 5.715, 3.971], [2.778, 7.652, 9.967], [2.158, 6.587, 7.374], [0.356, 0.244, 10.14], [3.617, 2.602, 5.404], [6.164, 0.886, 9.905], [2.203, 0.374, 5.357], [1.03, 2.772, 3.862], [2.204, 5.036, 9.79], [7.887, 7.352, 1.609], [9.17, 3.589, 2.524], [4.516, 7.828, 6.109], [0.192, 8.953, 4.969], [6.409, 1.847, 7.111], [5.69, 7.959, 3.467], [9.15, 7.037, 4.402], [7.179, 5.023, 7.124], [0.571, 5.339, 3.755]], "Zr": [[8.805, 6.937, 10.244], [3.465, 10.115, 3.871], [7.239, 3.285, 3.243], [10.123, 1.73, 8.978], [4.298, 1.992, 1.74], [2.22, 2.023, 6.703], [9.94, 3.62, 5.079], [8.781, 5.78, 2.831], [6.594, 9.02, 2.209], [0.918, 7.541, 3.537], [1.043, 4.972, 8.051]]}}, "structure_relaxed_by_dft": {"cubic_cell_side_angstrom": 10.339, "positions_angstrom": {"Al": [[9.951, 9.695, 1.122], [1.658, 8.0, 8.461], [8.494, 4.381, 8.147], [4.379, 7.396, 4.416], [4.258, 9.666, 6.97], [8.204, 5.925, 5.892], [8.744, 0.662, 3.573], [3.859, 6.506, 7.077], [4.531, 7.208, 10.038], [1.084, 9.687, 6.344], [4.3, 4.045, 4.671], [1.069, 1.705, 2.418], [8.104, 1.358, 6.728], [1.461, 6.595, 0.513], [5.148, 1.761, 5.886], [3.981, 5.389, 2.245], [8.647, 8.59, 5.108], [6.282, 4.561, 0.418], [2.333, 3.322, 10.142], [7.415, 1.43, 0.75], [9.776, 3.734, 0.795], [5.25, 1.949, 8.775], [6.649, 9.519, 9.551], [1.656, 4.207, 2.742], [8.925, 9.316, 7.873], [6.431, 7.745, 7.589], [5.609, 4.879, 7.806]], "N": [[3.585, 3.657, 2.775], [7.835, 8.195, 8.829], [1.159, 3.084, 1.193], [2.845, 8.214, 3.847], [5.15, 6.578, 8.398], [0.314, 8.011, 1.609], [8.203, 4.648, 4.589]], "O": [[7.534, 1.368, 2.539], [5.642, 9.32, 8.006], [6.163, 2.887, 1.231], [9.941, 5.507, 1.069], [2.596, 9.216, 7.441], [0.414, 6.87, 9.343], [8.964, 2.873, 7.236], [7.454, 7.514, 6.132], [8.374, 9.921, 6.273], [8.047, 9.414, 3.666], [7.693, 5.204, 9.751], [1.283, 3.847, 6.311], [6.932, 4.988, 2.149], [8.056, 9.952, 0.726], [2.288, 5.914, 1.999], [5.662, 3.69, 9.082], [4.871, 0.064, 5.413], [8.744, 2.38, 0.149], [2.607, 0.884, 2.391], [10.138, 0.507, 2.508], [5.107, 0.248, 2.503], [4.87, 5.742, 0.758], [4.369, 4.87, 6.475], [5.803, 2.975, 4.651], [4.039, 1.27, 7.571], [1.698, 2.78, 8.579], [0.204, 8.734, 7.629], [8.693, 1.827, 4.895], [0.512, 0.942, 7.084], [9.576, 5.462, 7.021], [9.935, 4.052, 9.25], [5.597, 8.527, 0.341], [3.789, 2.305, 10.172], [8.495, 0.603, 8.436], [4.389, 5.711, 3.979], [2.773, 7.649, 9.954], [2.155, 6.587, 7.37], [0.351, 0.223, 10.123], [3.609, 2.58, 5.371], [6.15, 0.888, 9.905], [2.194, 0.373, 5.335], [1.024, 2.756, 3.844], [2.191, 5.038, 9.785], [7.873, 7.342, 1.594], [9.15, 3.608, 2.516], [4.526, 7.819, 6.117], [0.191, 8.937, 4.956], [6.404, 1.845, 7.123], [5.673, 7.965, 3.47], [9.139, 7.018, 4.403], [7.172, 5.021, 7.119], [0.581, 5.321, 3.756]], "Zr": [[8.791, 6.925, 10.213], [3.478, 10.105, 3.865], [7.217, 3.286, 3.247], [10.115, 1.728, 8.973], [4.294, 1.978, 1.724], [2.209, 2.019, 6.683], [9.929, 3.613, 5.064], [8.766, 5.777, 2.82], [6.588, 9.001, 2.196], [0.926, 7.516, 3.536], [1.041, 4.969, 8.031]]}}, "run_times": ["melt and quench on the learned potential PET-MAD-S 1.6 (with VASP's single points, to correct its pressure), 6 runs (97 to 102 atoms): 4,695 to 5,170 s each on 4 vCPUs (Intel Xeon).", "r²SCAN+rVV10 relaxation in VASP, 6 runs (97 to 102 atoms): 161 to 334 s each on 16 vCPUs (AMD EPYC, Intel Xeon).", "r²SCAN response to a field in VASP, 4 runs (97 to 102 atoms): 630 to 1,302 s each on 16 vCPUs (AMD EPYC).", "r²SCAN+rVV10 force constants in VASP, 4 runs (97 to 102 atoms): 413 to 634 s each on 16 vCPUs (AMD EPYC, Intel Xeon).", "r²SCAN+rVV10 elastic constants in VASP, 6 runs (97 to 102 atoms): 449 to 1,032 s each on 16 vCPUs (AMD EPYC).", "HSE06 levels in VASP, 4 runs (97 to 102 atoms): 142 to 174 s each on 16 vCPUs (AMD EPYC).", "r²SCAN optical spectrum in VASP, 4 runs (97 to 102 atoms): 457 to 617 s each on 16 vCPUs (AMD EPYC)."]}